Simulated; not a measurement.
{"formula": "La3RhSi2", "space_group": "Pnma", "property": "band gap", "method": {"name": "HSE06, without phonons or spin–orbit coupling", "program": "dft", "known_error": "In our tests HSE06 closed several narrow gaps, of up to 0.3 eV, and an optical one of 0.75 eV. A zero can also be false where the real crystal has a lower symmetry."}, "structure": {"cell": {"a": 12.226, "b": 4.41, "c": 11.64}, "sites": [["La", "4c", 0.0561, 0.25, 0.1244], ["La", "4c", 0.2209, 0.25, 0.7997], ["La", "4c", 0.3817, 0.25, 0.0534], ["Rh", "4c", 0.1275, 0.25, 0.3599], ["Si", "4c", 0.2998, 0.25, 0.4922], ["Si", "4c", 0.4773, 0.25, 0.8133]], "relaxed_in": "r²SCAN", "starting_structure": "a calculated one from the Alexandria database"}, "values": {"band_gap_eV": 0.0}, "ground_state": {"method": "r²SCAN", "program": "dft", "energy_above_hull_meV_per_atom": 0, "band_gap_eV": 0.0, "magnetic_order": "none"}, "notes_on_the_results": {"notes": ["The valence and conduction bands overlap, by at least 0.17 eV."]}, "run_times": {"this_property": ["HSE06 single point with band energies (24 atoms, 24 k-points, bands at 11 k-points): 76 s on 32 vCPUs (Intel Xeon)."]}}